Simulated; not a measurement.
{"formula": "C11H16ClNO2", "space_group": "P-1", "property": "band gap", "method": {"name": "HSE06, without phonons or spin–orbit coupling, but for the values that name the coupling", "program": "dft", "known_error": "In our tests on crystals of molecules or rare-gas atoms, HSE06's gap was 2 to 4.6 eV narrower than our G₀W₀'s and 3.8 narrower than one measured band gap, though 0.3 above one edge of absorption."}, "notes": ["Coordinates of k are in the reciprocal axes of the conventional cell."], "caution": "The crystal's structure or ground state is in some doubt; see the notes after the results.", "structure": {"cell": {"a": 7.047, "b": 9.09, "c": 9.258, "alpha": 77.06, "beta": 82.02, "gamma": 72.28}, "sites": [["C", "2i", 0.0342, 0.2231, 0.0663], ["C", "2i", 0.0384, 0.1775, 0.233], ["C", "2i", 0.0357, 0.6839, 0.6876], ["C", "2i", 0.3143, 0.8308, 0.4966], ["C", "2i", 0.3146, 0.4666, 0.779], ["C", "2i", 0.3473, 0.5433, 0.297], ["C", "2i", 0.3856, 0.6782, 0.6001], ["C", "2i", 0.4123, 0.3992, 0.3911], ["C", "2i", 0.426, 0.7708, 0.1081], ["C", "2i", 0.475, 0.7558, 0.9449], ["C", "2i", 0.4857, 0.6142, 0.2105], ["H", "2i", 0.0344, 0.4079, 0.2584], ["H", "2i", -0.002, 0.7216, 0.572], ["H", "2i", 0.0435, 0.9108, 0.7282], ["H", "2i", 0.1314, 0.1369, 0.8896], ["H", "2i", 0.1927, 0.1158, 0.2593], ["H", "2i", 0.191, 0.8331, 0.4355], ["H", "2i", 0.1889, 0.6042, 0.2919], ["H", "2i", 0.1963, 0.4221, 0.8428], ["H", "2i", 0.2632, 0.9295, 0.5558], ["H", "2i", 0.2663, 0.8245, 0.1286], ["H", "2i", 0.3082, 0.3438, 0.4636], ["H", "2i", 0.3658, 0.3, 0.0773], ["H", "2i", 0.3938, 0.6821, 0.9178], ["H", "2i", 0.4393, 0.8499, 0.4184], ["H", "2i", 0.4337, 0.8714, 0.872], ["H", "2i", 0.504, 0.8484, 0.1334], ["O", "2i", 0.0549, 0.6475, -0.0005], ["O", "2i", 0.1391, 0.1054, 1.0007], ["N", "2i", 0.2536, 0.6083, 0.6887], ["Cl", "2i", 0.1527, 0.1762, 0.6732]], "relaxed_in": "r²SCAN+rVV10", "starting_structure": "a measured one from the Crystallography Open Database"}, "values": {"band_gap_eV": 4.42, "gap_type": "direct", "valence_top_at": "zone-boundary point k = (0, 0, 0.5)", "conduction_bottom_at": "zone-boundary point k = (0, 0, 0.5)", "least_direct_gap_eV": 4.42, "band_gap_with_spin_orbit_eV": 4.41}, "ground_state": {"method": "r²SCAN+rVV10", "program": "dft", "energy_above_hull_meV_per_atom": 136, "band_gap_eV": 3.52, "magnetic_order": "none"}, "notes_on_the_results": {"notes": ["The gap with spin–orbit coupling is HSE06's, less the 0.01 eV that the coupling takes from the gap in r²SCAN on this structure.", "The remaining notes are on the crystal's structure and ground state.", "Its volume ends 6% smaller and its cell's a ends 6% shorter than in the measured structure from which it began. The calculation leaves out thermal and zero-point expansion."]}, "run_times": {"this_property": ["HSE06 single point with band energies (62 atoms, 12 k-points, bands at 6 k-points): 34 s on 16 vCPUs (Intel Xeon).", "r²SCAN single point, 2 runs (62 atoms): 12 s (18 k-points) and 41 s (80 k-points) on 16 vCPUs (Intel Xeon).", "r²SCAN single point with band energies, 2 runs (62 atoms, 18 k-points): 31 s (bands at 23 k-points) and 34 s (bands at 52 k-points) on 16 vCPUs (Intel Xeon).", "r²SCAN+SOC single point with band energies (62 atoms, 18 k-points, with a search for the band edges over many further k-points): 44 s on 16 vCPUs (Intel Xeon).", "Together these used 52 vCPU-minutes.", "Of these, the runs added for a study of the band edges with spin–orbit coupling (methods run: r²SCAN, r²SCAN+SOC) used 43 vCPU-minutes.", "A calculation may also rest on runs that weren't added for it."]}}